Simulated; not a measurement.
{"formula": "Y3Co2Ni", "space_group": "P4/mmm", "property": "orbital make-up of the electronic states", "method": {"name": "r²SCAN, with Löwdin's projections of the states", "program": "our DFT code", "known_error": "In our tests on 61 crystals, our DFT code and VASP agreed within 0.05 eV on a centre and 1 point on a share nine times in ten, but another choice of orbitals often changes a share by 10 to 60% of itself, and typically moves a centre by 0.1 eV, or by 0.3 for an early metal's d and 0.7 for a metal's p."}, "notes": ["Our DFT code projects the states on free atoms' orbitals, made orthogonal by Löwdin's method, and our own script averages over energy, so counts and shares are approximate.", "A shell's centre is the mean energy of the middle 80% of its filled states, over all its element's atoms, and its marks are the means around their 10% and 90% points. Its count includes its share of the bonds, so a formally empty shell has one too.", "Energies are from the Fermi level, and states are counted down to −12 eV, or −17 for Y 4d. A shell may have gaps between its marks, so its centre is a mean and needn't be a level. Weight in a distant band can pull a mark far out, and the centre too.", "Densities of states are of both spins, and are converged to about 5%, except beside narrow peaks and in dips. Those at the Fermi level are averaged over about 0.1 eV, so beside a steep edge they take in its tail.", "The rest of the states lies in shells that aren't named, such as most elements' outer s, or in no orbital, as between the atoms. Most metals' empty p shells aren't projected on, so their neighbours' counts and shares take in part of that weight.", "The d shell of Y is wide enough to take in part of the neighbours' states, so its weight in the filled states and at the Fermi level can be too high.", "The remaining notes are on the crystal's structure and ground state.", "r²SCAN puts the magnetic metals Cr, Fe and Co too low in energy beside many of their compounds, so one that has been made can seem unstable, most of all where that element is among its competing phases.", "r²SCAN can give a metal moments that are too large, or that the real one lacks, and can choose the wrong order."], "values": {"filled_shells": {"Y 4d": {"electrons_per_atom": 2.3, "centre_eV": -1.87, "lower_mark_eV": -3.4, "upper_mark_eV": -0.5}, "Co 3d": {"electrons_per_atom": 7.8, "centre_eV": -1.7, "lower_mark_eV": -2.8, "upper_mark_eV": -0.8}, "Ni 3d": {"electrons_per_atom": 8.9, "centre_eV": -1.76, "lower_mark_eV": -2.4, "upper_mark_eV": -1.1}}, "states_at_the_fermi_level_per_eV_per_atom": 0.42, "mean_states_per_eV_per_atom_in_ranges_from_the_fermi_level": {"−1.5 to 0 eV": 1.34, "−0.3 to 0 eV": 0.43, "0 to 0.3 eV": 0.46, "0 to 1.5 eV": 0.57}, "shares_at_the_fermi_level_percent": {"Y 4d": 50, "Co 3d": 13, "Ni 3d": 10, "the rest": 27}, "states_at_the_fermi_level_per_eV_per_atom_of_its_element": {"Y 4d": 0.42, "Co 3d": 0.17, "Ni 3d": 0.24}}, "structure": {"cell": {"a": 3.389, "c": 10.1}, "sites": [["Y", "1a", 0, 0, 0], ["Y", "2g", 0, 0, 0.3331], ["Co", "2h", 0.5, 0.5, 0.1709], ["Ni", "1d", 0.5, 0.5, 0.5]], "relaxed_in": "r²SCAN", "starting_structure": "a calculated one from the Alexandria database"}, "ground_state": {"method": "r²SCAN", "program": "our DFT code", "energy_above_hull_meV_per_atom": 25, "magnetic_order": "ferromagnetic"}, "notes_on_the_results": {"notes": ["Within 1.5 eV of the Fermi level the density of states, per eV and atom and averaged over about 0.1 eV, is highest (2.47) at the lower end of that range. Within 1.5 eV of the Fermi level it is lowest (0.42) at −0.05 eV."]}, "run_times": {"this_property": ["Our DFT code, r²SCAN single point with density of states (6 atoms, 484 k-points, 2,527-point k-mesh for the density of states, spin-polarised): 28 s on 16 vCPUs (AMD EPYC)."]}}